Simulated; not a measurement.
{"formula": "Nb4Fe4Si7", "space_group": "I4/mmm", "property": "orbital make-up of the electronic states", "method": {"name": "r²SCAN, with Löwdin's projections of the states", "program": "our DFT code", "known_error": "In our tests on 61 crystals, our DFT code and VASP agreed within 0.05 eV on a centre and 1 point on a share nine times in ten, but another choice of orbitals often changes a share by 10 to 60% of itself, and typically moves a centre by 0.1 eV, or by 0.3 for an early metal's d and 0.7 for a metal's p."}, "notes": ["Our DFT code projects the states on free atoms' orbitals, made orthogonal by Löwdin's method, and our own script averages over energy, so counts and shares are approximate.", "A shell's centre is the mean energy of the middle 80% of its filled states, over all its element's atoms, and its marks are the means around their 10% and 90% points. Its count includes its share of the bonds, so a formally empty shell has one too.", "Energies are from the Fermi level, and states are counted down to −12 eV, or −17 for Nb 4d and Si 3p. A shell may have gaps between its marks, so its centre is a mean and needn't be a level. Weight in a distant band can pull a mark far out, and the centre too.", "Densities of states are of both spins, and are converged to about 5%, except beside narrow peaks and in dips. Those at the Fermi level are averaged over about 0.1 eV, so beside a steep edge they take in its tail.", "The rest of the states lies in shells that aren't named, such as most elements' outer s, or in no orbital, as between the atoms. Most metals' empty p shells aren't projected on, so their neighbours' counts and shares take in part of that weight.", "The remaining notes are on the crystal's structure and ground state.", "r²SCAN can give a metal moments that are too large, or that the real one lacks, and can choose the wrong order."], "structure": {"cell": {"a": 12.736, "c": 4.887}, "sites": [["Nb", "8h", 0.366, 0.366, 0], ["Nb", "8i", 0.19, 0, 0], ["Fe", "16k", 0.1491, 0.6491, 0.25], ["Si", "4e", 0, 0, 0.2501], ["Si", "8h", 0.2076, 0.2076, 0], ["Si", "8i", 0.4067, 0, 0], ["Si", "8j", 0.2062, 0.5, 0]], "relaxed_in": "r²SCAN", "starting_structure": "a calculated one from the Materials Project"}, "values": {"filled_shells": {"Nb 4d": {"electrons_per_atom": 4.4, "centre_eV": -2.76, "lower_mark_eV": -6.7, "upper_mark_eV": -0.5}, "Fe 3d": {"electrons_per_atom": 7.0, "centre_eV": -2.53, "lower_mark_eV": -5.0, "upper_mark_eV": -0.7}, "Si 3p": {"electrons_per_atom": 2.8, "centre_eV": -4.34, "lower_mark_eV": -8.4, "upper_mark_eV": -1.6}}, "states_at_the_fermi_level_per_eV_per_atom": 0.5, "mean_states_per_eV_per_atom_in_ranges_from_the_fermi_level": {"−1.5 to 0 eV": 0.65, "−0.3 to 0 eV": 0.57, "0 to 0.3 eV": 0.37, "0 to 1.5 eV": 0.55}, "shares_at_the_fermi_level_percent": {"Nb 4d": 48, "Fe 3d": 35, "Si 3p": 10, "the rest": 6}, "states_at_the_fermi_level_per_eV_per_atom_of_its_element": {"Nb 4d": 0.89, "Fe 3d": 0.66, "Si 3p": 0.11}}, "ground_state": {"method": "r²SCAN", "program": "our DFT code", "energy_above_hull_meV_per_atom": 0, "magnetic_order": "antiferromagnetic"}, "notes_on_the_results": {"notes": ["Within 1.5 eV of the Fermi level the density of states, per eV and atom and averaged over about 0.1 eV, is highest (0.85) at −0.95 eV. Within 1.5 eV of the Fermi level it is lowest (0.33) at +0.20 eV."]}, "run_times": {"this_property": ["Our DFT code, r²SCAN single point with density of states (30 atoms, 8×8×8 k-mesh, 15×15×15 k-mesh for the density of states, spin-polarised): 11 min on 16 vCPUs (AMD EPYC)."]}}